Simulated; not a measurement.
{"formula": "C13H14N2O6", "space_group": "P1", "property": "orbital make-up of the electronic states", "method": {"name": "r²SCAN+rVV10, with Löwdin's projections of the states", "program": "our DFT code", "known_error": "In our tests on 61 crystals, our DFT code and VASP agreed within 0.05 eV on a centre and 1 point on a share nine times in ten, but another choice of orbitals often changes a share by 10 to 60% of itself, and typically moves a centre by 0.1 eV, or by 0.3 for an early metal's d and 0.7 for a metal's p."}, "notes": ["Our DFT code projects the states on free atoms' orbitals, made orthogonal by Löwdin's method, and our own script averages over energy, so counts and shares are approximate.", "A shell's centre is the mean energy of the middle 80% of its filled states, over all its element's atoms, and its marks are the means around their 10% and 90% points. Its count includes its share of the bonds, so a formally empty shell has one too.", "Energies are from the valence-band top, and states are counted down to −12 eV. A shell may have gaps between its marks, so its centre is a mean and needn't be a level. Weight in a distant band can pull a mark far out, and the centre too.", "The shares of the highest filled and the lowest empty state are means over any states that are degenerate with them. Those within 0.3 eV can differ, since a flatter band nearby can outweigh that state.", "The rest of the states lies in shells that aren't named, such as most elements' outer s, or in no orbital, as between the atoms."], "caution": "Some of these results are doubtful; see the notes after them.", "structure": {"cell": {"a": 5.457, "b": 8.091, "c": 8.032, "alpha": 96.52, "beta": 107.73, "gamma": 103.75}, "sites": [["C", "1a", 0, 0, 0], ["C", "1a", 0.0169, 0.8429, 0.0499], ["C", "1a", 0.1158, 0.0606, 0.8749], ["C", "1a", 0.1549, 0.7474, 0.9797], ["C", "1a", 0.1723, 0.269, 0.6944], ["C", "1a", 0.2543, 0.9636, 0.8052], ["C", "1a", 0.274, 0.8085, 0.8595], ["C", "1a", 0.4839, 0.4227, 0.2786], ["C", "1a", 0.5248, 0.1671, 0.372], ["C", "1a", 0.5558, 0.6742, 0.5219], ["C", "1a", 0.6236, 0.3386, 0.1722], ["C", "1a", 0.6499, 0.1834, 0.2369], ["C", "1a", 0.6784, 0.5922, 0.4001], ["H", "1a", 0.0638, 0.6221, 0.4767], ["H", "1a", 0.0844, 0.167, 0.5743], ["H", "1a", 0.1016, 0.3815, 0.6687], ["H", "1a", 0.1649, 0.6241, 0.0167], ["H", "1a", 0.3448, 1.0081, 0.7096], ["H", "1a", 0.2977, 0.4425, 0.1953], ["H", "1a", 0.3831, 0.7338, 0.8062], ["H", "1a", 0.3911, 0.303, 0.7374], ["H", "1a", 0.3742, 0.837, 0.415], ["H", "1a", 0.5012, 0.5827, 0.604], ["H", "1a", 0.7062, 0.7911, 0.6102], ["H", "1a", 0.7228, 0.681, 0.3124], ["H", "1a", 0.8477, 0.2125, 0.0127], ["H", "1a", 0.9213, 0.7972, 0.1425], ["O", "1a", 0.0812, 0.2121, 0.8338], ["O", "1a", 0.3215, 0.7138, 0.4202], ["O", "1a", 0.417, 0.3004, 0.3875], ["O", "1a", 0.5034, 0.0578, 0.4632], ["O", "1a", 0.7098, 0.3997, 0.0605], ["O", "1a", 0.91, 0.5559, 0.5048], ["N", "1a", 0.7732, 0.0722, 0.1915], ["N", "1a", 0.8701, 0.1051, 0.0666]], "relaxed_in": "r²SCAN+rVV10", "starting_structure": "a measured one from the Crystallography Open Database"}, "values": {"filled_shells": {"C 2p": {"electrons_per_atom": 2.6, "centre_eV": -5.54, "lower_mark_eV": -9.6, "upper_mark_eV": -1.5}, "H 1s": {"electrons_per_atom": 0.6, "centre_eV": -5.89, "lower_mark_eV": -10.0, "upper_mark_eV": -2.8}, "O 2p": {"electrons_per_atom": 4.5, "centre_eV": -4.38, "lower_mark_eV": -8.4, "upper_mark_eV": -1.3}, "N 2p": {"electrons_per_atom": 3.2, "centre_eV": -6.17, "lower_mark_eV": -11.0, "upper_mark_eV": -1.5}}, "shares_within_0.3_eV_of_the_valence_band_top_percent": {"C 2p": 64, "O 2p": 23, "N 2p": 11, "H 1s": 2, "the rest": 1}, "shares_within_0.3_eV_of_the_conduction_band_bottom_percent": {"N 2p": 45, "C 2p": 36, "O 2p": 15, "H 1s": 1, "the rest": 3}, "shares_of_the_highest_filled_state_percent": {"C 2p": 66, "O 2p": 19, "N 2p": 12, "H 1s": 1, "the rest": 1}, "shares_of_the_lowest_empty_state_percent": {"N 2p": 47, "C 2p": 33, "O 2p": 16, "H 1s": 1, "the rest": 3}}, "ground_state": {"method": "r²SCAN+rVV10", "program": "our DFT code", "energy_above_hull_meV_per_atom": 278, "magnetic_order": "none"}, "notes_on_the_results": {"notes": ["What a shell has below the lowest energy that is counted, as in the 2s bands of N, O and F, is left out, so its count can be short. That limit may run through a band here, so the marks and centres of N 2p may depend on it.", "The remaining notes are on the crystal's structure and ground state.", "Its volume ends 7% smaller than in the measured structure from which it began. The calculation leaves out thermal and zero-point expansion.", "In our tests on crystals of molecules, so narrow a gap in r²SCAN+rVV10 was typically 25 to 40% narrower than HSE06's, which may itself be too narrow."]}, "run_times": {"this_property": ["Our DFT code, r²SCAN+rVV10 single point with density of states (35 atoms, 80 k-points, 704-point k-mesh for the density of states): 2.6 min on 16 vCPUs (AMD EPYC)."]}}